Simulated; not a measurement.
{"formula": "NaLiMn2Br6", "space_group": "R3", "property": "electric field gradients and quadrupole couplings", "method": {"name": "r²SCAN+U+rVV10 (U = 1.7 eV on Mn)", "program": "dft", "known_error": "In our tests on 74 crystals, none a known magnet or with a U, 83 quadrupole couplings lay typically 10% from the measured ones, but small ones can be far off, and in four salts with nearly degenerate d orbitals Fe's Mössbauer splittings were mostly 1.6 to 3 times too large."}, "notes": ["The gradients are for atoms at rest. Vzz is the tensor's principal value of largest size. A coupling is the size of eQVzz/h, for the isotope's tabulated quadrupole moment Q (Stone, IAEA, INDC(NDS)-0833, 2021). A site's number counts its element's sites in the structure's order.", "The gradients are those of the magnetic state, whose order, uneven filling of the orbitals or slight distortion can give a site a gradient or an asymmetry that the structure's symmetry forbids. Where it makes a site's atoms differ, the largest is given. An NQR line leaves out the hyperfine field of that order, which would split it.", "The remaining notes are on the crystal's structure and ground state.", "In our tests on five chlorides and bromides, the gap in r²SCAN with a U was up to 1.5 eV too narrow.", "r²SCAN+U+rVV10 can choose the wrong magnetic order, or give one to a crystal that really has none."], "structure": {"cell": {"a": 6.87, "c": 18.649}, "sites": [["Na", "3a", 0, 0, 0], ["Li", "3a", 0, 0, 0.4942], ["Mn", "3a", 0, 0, 0.3034], ["Mn", "3a", 0, 0, 0.8075], ["Br", "9b", 0.0067, 0.3508, 0.5621], ["Br", "9b", 0.0137, 0.6384, 0.0654]], "relaxed_in": "r²SCAN+U+rVV10 (U = 1.7 eV on Mn)", "starting_structure": "a calculated one from the Alexandria database"}, "values": {"sites": {"Na": {"Vzz_1e21_V_per_m2": 0.21, "asymmetry": 0.0, "isotope": "23Na", "quadrupole_coupling_size_MHz": 0.528, "highest_NQR_line_MHz": 0.264}, "Li": {"Vzz_1e21_V_per_m2": 0.01, "asymmetry": 0.0, "isotope": "7Li", "quadrupole_coupling_size_MHz": 0.0098, "highest_NQR_line_MHz": 0.0049}, "Mn1": {"Vzz_1e21_V_per_m2": -0.111, "asymmetry": 0.0, "isotope": "55Mn", "quadrupole_coupling_size_MHz": 0.889, "highest_NQR_line_MHz": 0.267}, "Mn2": {"Vzz_1e21_V_per_m2": 0.178, "asymmetry": 0.0, "isotope": "55Mn", "quadrupole_coupling_size_MHz": 1.42, "highest_NQR_line_MHz": 0.425}, "Br1": {"Vzz_1e21_V_per_m2": 16.5, "asymmetry": 0.73, "Vzz_axis": "at 18° to its shortest bond (to Mn)", "isotope": "79Br", "quadrupole_coupling_size_MHz": 123, "highest_NQR_line_MHz": 66.7}, "Br2": {"Vzz_1e21_V_per_m2": 17.7, "asymmetry": 0.32, "Vzz_axis": "at 17° to its shortest bond (to Mn)", "isotope": "79Br", "quadrupole_coupling_size_MHz": 132, "highest_NQR_line_MHz": 67.2}}}, "ground_state": {"method": "r²SCAN+U+rVV10", "program": "dft", "energy_above_hull_meV_per_atom": 39, "magnetic_order": "ferrimagnetic"}, "notes_on_the_results": {"notes": ["By Löwdin's projections, Br1's p orbital along the axis of Vzz holds 1.81 electrons, and the two across it 1.92 each on average; Br2's p orbital along the axis of Vzz holds 1.81 electrons, and the two across it 1.92 each on average. These counts move charge from anions to cations, so they compare only between sites with like neighbours, and to about 0.03 electron. In our tests an imbalance of under 0.2 electron followed the gradient poorly.", "The remaining notes are on the crystal's structure and ground state.", "Its opposed Mn moments are equal, as in an antiferromagnet, and it counts as ferrimagnetic only because no symmetry relates their sites."]}, "run_times": {"this_property": ["r²SCAN+U+rVV10 single point with electric field gradients (10 atoms, 196 k-points, spin-polarised): 19 s on 16 vCPUs (AMD EPYC).", "r²SCAN+U+rVV10 single point (10 atoms, 196 k-points, spin-polarised): 38 s on 16 vCPUs (Intel Xeon).", "Together these used 15 vCPU-minutes."]}}